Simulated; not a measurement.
{"formula": "Sc3RhC4", "space_group": "C2/m", "property": "plasma frequency and Fermi velocity", "method": {"name": "r²SCAN", "program": "The DFT code and BoltzTraP2 26.3.1", "known_error": "In our tests on 28 metals, its plasma frequencies missed the measured ones by 13% in the median and were mostly too high, most of all in the magnets Fe and FeSn, at 1.7 and 2.6 times the measured."}, "notes": ["BoltzTraP2 interpolated the bands from 14088 irreducible k-points. The sums over the Fermi surface are at 300 K, without spin–orbit coupling. The plasma frequency is Drude's, unscreened. All electrons are taken to have one mean free path λ, which isn't calculated. Correlations that make electrons heavier are left out."], "structure": {"cell": {"a": 5.606, "b": 12.251, "c": 5.605, "beta": 105.58}, "sites": [["Sc", "4g", 0, 0.1886, 0], ["Sc", "4h", 0, 0.3103, 0.5], ["Sc", "4i", 0.2398, 0, 0.7604], ["Rh", "4i", 0.2706, 0, 0.2708], ["C", "8j", 0.0784, 0.1287, 0.4179], ["C", "8j", 0.0816, 0.3708, 0.9216]], "relaxed_in": "r²SCAN", "starting_structure": "a measured one from the Crystallography Open Database"}, "values": {"plasma_frequency_eV": 2.03, "rms_fermi_velocity_1e5_m_per_s": 3.14, "resistivity_times_mean_free_path_1e-16_ohm_m2": 41.8, "lowest_plasma_frequency_eV": 1.41, "highest_plasma_frequency_eV": 2.58, "resistivity_times_mean_free_path_along_best_axis_1e-16_ohm_m2": 29.2, "resistivity_times_mean_free_path_along_worst_axis_1e-16_ohm_m2": 89.0}, "ground_state": {"method": "r²SCAN", "program": "dft", "energy_above_hull_meV_per_atom": 0, "magnetic_order": "none"}, "notes_on_the_results": {"notes": ["The plasma frequency is 2.58 eV at 29° from a, 1.94 at 29° from the normal to the ab plane and 1.41 along b, with a root mean square of 2.03.", "The resistivity times λ is 29.2 × 10⁻¹⁶ Ω m² at 25° from a, 38.1 at 25° from the normal to the ab plane and 89.0 along b, with a harmonic mean of 41.8."]}, "run_times": {"this_property": ["r²SCAN single point with band energies, 23 runs (16 atoms, 270 k-points): from 11 s (bands at 125 k-points) to 71 s (bands at 1,565 k-points) on 16 vCPUs (AMD EPYC), summing to 15 min.", "BoltzTraP2, band interpolation and Boltzmann transport, 4 runs (16 atoms, 5 bands): from 3 s (125 irreducible k-points) to 31 s (2,348 irreducible k-points) on 4 vCPUs (AMD EPYC), summing to 45 s.", "BoltzTraP2, band interpolation and Boltzmann transport, 2 runs (16 atoms, 5 bands): 2.0 min (6,680 irreducible k-points) and 16 min (14,088 irreducible k-points) on 32 vCPUs.", "Together these used 14 vCPU-hours."]}}